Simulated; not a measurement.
{"formula": "C10H20MoN2O2", "space_group": "P-1", "property": "effective masses", "method": {"name": "r²SCAN+rVV10 without spin–orbit coupling or phonons, as the bare bands' conductivity masses, averaged over each edge's carriers at 300 K", "program": "The DFT code and BoltzTraP2 26.3.1"}, "notes": ["A carrier's mass is the harmonic mean over directions.", "The distance to the next band is the least at one k-point, among the states within 0.1 eV of the edge.", "A density-of-states mass gives the effective density of states at 300 K, and can lie under the conductivity mass where a band isn't parabolic.", "Values are capped at 50 mₑ. A heavier mass is only rough, and the interpolation's noise can make it far too light.", "Coordinates of k are in the reciprocal axes of the conventional cell.", "The remaining notes are on the crystal's structure and ground state.", "In a crystal of molecules, the gap in r²SCAN+rVV10 was typically 35 to 45% narrower than by G₀W₀ in our tests."], "structure": {"cell": {"a": 8.101, "b": 8.866, "c": 9.364, "alpha": 68.63, "beta": 76.44, "gamma": 66.1}, "sites": [["N", "2i", 0.1643, 0.1976, 0.394], ["N", "2i", 0.2177, 0.0052, 0.6337], ["H", "2i", 0.0453, 0.5439, 0.374], ["H", "2i", 0.0865, 0.4908, 0.7291], ["H", "2i", 0.0669, 0.6192, 0.1704], ["H", "2i", 0.0736, 0.3092, 0.0974], ["H", "2i", 0.0757, 0.0691, 0.9028], ["H", "2i", 0.159, 0.7598, 0.9063], ["H", "2i", 0.2406, 0.1682, 0.8323], ["H", "2i", 0.2338, 0.413, 0.0147], ["H", "2i", 0.2771, 0.9792, 0.9938], ["H", "2i", 0.3069, 0.1854, 0.1068], ["H", "2i", 0.3003, 0.3552, 0.5287], ["H", "2i", 0.3257, 0.3479, 0.2669], ["H", "2i", 0.3527, 0.591, 0.2373], ["H", "2i", 0.3474, 0.6696, 0.7831], ["H", "2i", 0.3811, 0.6862, 0.9565], ["H", "2i", 0.4394, 0.153, 0.6386], ["H", "2i", 0.4519, 0.9158, 0.7458], ["H", "2i", 0.5074, 0.5409, 0.3683], ["H", "2i", 0.4838, 0.2176, 0.4387], ["H", "2i", 0.4904, 0.7158, 0.1933], ["Mo", "2i", 0.0253, 0.9117, 0.6072], ["C", "2i", 0.0468, 0.5136, 0.2704], ["C", "2i", 0.1947, 0.3411, 0.2639], ["C", "2i", 0.2036, 0.3097, 0.112], ["C", "2i", 0.2216, 0.0437, 0.8825], ["C", "2i", 0.2498, 0.1385, 0.5205], ["C", "2i", 0.268, 0.7692, 0.3648], ["C", "2i", 0.2989, 0.7507, 0.8594], ["C", "2i", 0.3079, 0.931, 0.7754], ["C", "2i", 0.3748, 0.2199, 0.5325], ["C", "2i", 0.415, 0.6461, 0.2877], ["O", "2i", 0.1793, 0.9175, 0.2802], ["O", "2i", 0.2349, 0.7236, 0.511]], "relaxed_in": "r²SCAN+rVV10", "starting_structure": "a measured one from the Crystallography Open Database"}, "values": {"electron_mass_mₑ": 46, "electron_masses_by_direction_mₑ": {"at 20° from a": 26, "at 17° from [1−1−1]": "over 50", "at 24° from the normal to the ac plane": "over 50"}, "electron_density_of_states_mass_mₑ": 12, "effective_density_of_conduction_states_at_300_K_per_cm3": 1e+21, "conduction_bottom_at": "zone-boundary point k = (0.5, 0, 0)", "distance_to_the_next_conduction_band_eV": 0.5, "hole_mass_mₑ": "over 50", "hole_masses_by_direction_mₑ": {"at 4° from b": 33, "at 7° from the normal to the bc plane": "over 50", "normal to the ab plane": "over 50"}, "hole_density_of_states_mass_mₑ": 17, "effective_density_of_valence_states_at_300_K_per_cm3": 1.8e+21, "valence_top_at": "Γ", "distance_to_the_next_valence_band_eV": 1.33}, "ground_state": {"method": "r²SCAN+rVV10", "program": "dft", "energy_above_hull_meV_per_atom": 113, "magnetic_order": "none"}, "notes_on_the_results": {"notes": ["Electrons, whose edge lies at the zone-boundary point k = (0.5, 0, 0): 26.2 mₑ at 20° from a, 61 at 17° from [1−1−1] and 92 at 24° from the normal to the ac plane, with a harmonic mean of 45.9. Their density-of-states mass, with all bands and valleys, is 11.8 mₑ. At the edge's own wavevector, the next band lies 0.62 eV higher. Among the states within 0.1 eV of the edge, that vertical distance falls to about 0.50 eV.", "The valence band comes within 0.02 eV of its top at the zone-boundary point k = (0.5, 0, 0) too.", "Holes, whose edge lies at Γ: 33.0 mₑ at 4° from b, 230 at 7° from the normal to the bc plane and 2600 normal to the ab plane, with a harmonic mean of 86. Their band comes within 0.02 eV of that edge at the zone-boundary point k = (0.5, 0, 0), where the gap counts as direct. Their density-of-states mass, with all bands and valleys, is 17.5 mₑ. At the edge's own wavevector, the next band lies 1.42 eV lower. Among the states within 0.1 eV of the edge, that vertical distance falls to about 1.33 eV.", "The remaining notes are on the crystal's structure and ground state.", "Its volume ends 6% smaller than in the measured structure from which it began. The calculation leaves out thermal and zero-point expansion."], "on_the_method": {"known_error": "We have no test on crystals of molecules or on bands as narrow as its electrons' and holes', whose masses depend strongly on the functional, and whose real carriers often hop as small polarons."}}, "run_times": {"this_property": ["r²SCAN+rVV10 single point with band energies, 4 runs (70 atoms, 3×3×3 k-mesh): from 34 s (bands at 51 k-points) to 51 s (bands at 320 k-points) on 16 vCPUs, summing to 2.7 min.", "BoltzTraP2, band interpolation and Boltzmann transport (70 atoms, 2 bands, 65 irreducible k-points): 2 s on 4 vCPUs (AMD EPYC).", "Together these used 44 vCPU-minutes."]}}